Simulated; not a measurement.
{"formula": "K3CuMg2F9", "space_group": "C2/m", "property": "band gap", "method": {"name": "HSE06, without phonons or spin–orbit coupling", "program": "dft", "known_error": "In our tests on 44 magnetic insulators of 3d metals, HSE06 missed the measured gap, mostly an edge of absorption, by 0.7 eV on average, and was usually too wide."}, "notes": ["Whether the gap is direct is judged in the zone of the magnetic cell, which is twice as large as the crystal's primitive cell and folds its bands.", "Excitations within a partly filled d shell can absorb light far below this gap.", "The remaining notes are on the crystal's structure and ground state.", "r²SCAN can choose the wrong magnetic order, or give one to a crystal that really has none."], "caution": "The crystal's structure or ground state is in some doubt; see the notes after the results.", "values": {"band_gap_eV": 4.48, "gap_type": "direct", "least_direct_gap_eV": 4.48, "sizes_of_the_largest_moments_within_atomic_spheres_μB": {"Cu": 0.84}}, "structure": {"cell": {"a": 9.711, "b": 5.702, "c": 6.932, "beta": 91.65}, "sites": [["K", "2a", 0, 0, 0], ["K", "4i", 0.3363, 0, 0.3365], ["Cu", "2c", 0, 0, 0.5], ["Mg", "4i", 0.3312, 0, 0.837], ["F", "2b", 0, 0.5, 0], ["F", "4e", 0.25, 0.25, 0], ["F", "4i", 0.1571, 0, 0.6696], ["F", "8j", 0.0914, 0.2564, 0.3307]], "relaxed_in": "r²SCAN", "starting_structure": "a calculated one from the Alexandria database"}, "ground_state": {"method": "r²SCAN", "program": "dft", "energy_above_hull_meV_per_atom": 17, "band_gap_eV": 1.13, "magnetic_order": "antiferromagnetic", "kind_of_order_is_decided_in_this_method": false}, "notes_on_the_results": {"notes": ["The remaining notes are on the crystal's structure and ground state.", "The crystal's relaxation began in space group P-3m1 with 15 atoms in the primitive cell, and didn't keep that symmetry.", "The magnetic order is undecided, since the lowest states are too close to rank with confidence.", "The gap depends on the order: in r²SCAN and on the same k-points, another state, with a net moment of 1.0 μB per formula unit, has a gap that is 0.10 eV narrower."]}, "run_times": {"this_property": ["HSE06 single point with band energies (30 atoms, 30 k-points, bands at 6 k-points, spin-polarised): 50 s on 16 vCPUs (AMD EPYC)."]}}